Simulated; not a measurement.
{"formula": "Cs2AlBSe4", "space_group": "C2", "property": "refractive index and optical absorption", "method": {"name": "r²SCAN+rVV10 by independent particles, moved to HSE06's gap, without excitons, local fields, phonons or spin–orbit coupling", "program": "dft", "known_error": "In our tests on 54 crystals with direct gaps over 1.2 eV, it missed the refractive index measured below the gap by 3% on average, while Abbe numbers were about a quarter too high, and absorption near the edge was often only half the measured."}, "notes": ["Local fields, which are strong in a molecule or a molecular ion, would lower the index most along its bonds, and can halve the birefringence.", "The onsets share the error of HSE06's gap. In our tests on 150 semiconductors to which it gave 1 to 4 eV, HSE06 missed the measured gap by 0.3 eV on average, and was up to about 1 eV too narrow in ionic ones.", "Coordinates of k are in the reciprocal axes of the conventional cell.", "The remaining notes are on the crystal's structure and ground state.", "The gap in r²SCAN+rVV10 is typically 20 to 30% too narrow, by our tests."], "structure": {"cell": {"a": 7.445, "b": 12.463, "c": 5.852, "beta": 112.93}, "sites": [["Cs", "2a", 0, 0, 0], ["Cs", "2b", 0, 0.7139, 0.5], ["Al", "2a", 0, 0.3562, 0], ["B", "2b", 0, 0.3531, 0.5], ["Se", "4c", 0.1692, 0.2562, 0.8027], ["Se", "4c", 0.1703, 0.4517, 0.371]], "relaxed_in": "r²SCAN+rVV10", "starting_structure": "a calculated one from the Open Quantum Materials Database"}, "values": {"refractive_index_at_long_wavelengths": 2.05, "electronic_permittivity": 4.2, "refractive_index_at_589_nm": 2.12, "refractive_index_at_589_nm_by_polarisation": {"perpendicular to the bc plane": 2.07, "along b": 2.07, "along c": 2.22}, "birefringence_at_long_wavelengths": 0.135, "birefringence_at_589_nm": 0.153, "abbe_number": 21, "onset_of_direct_absorption_at_1_per_μm_eV": 4.17, "onset_above_band_gap_eV": 0.51, "onset_of_direct_absorption_at_10_per_μm_eV": 4.71, "direct_absorption_at_589_nm_per_μm": 0, "efficiency_of_an_ideal_solar_cell_0.5_μm_thick_by_direct_absorption_percent": 0.0}, "ground_state": {"method": "r²SCAN+rVV10", "program": "dft", "energy_above_hull_meV_per_atom": 43, "magnetic_order": "none"}, "notes_on_the_results": {"notes": ["Every transition is moved up by 0.56 eV, which makes the least direct gap 3.95 eV, as in HSE06. The band gap in HSE06 is 3.66 eV, and without phonons nothing is absorbed between the two.", "The transition across r²SCAN+rVV10's least direct gap, at a point near k = (0, 0.62, 0), is weak: its Kane energy 2|p|²/m is 0.02 eV, as a mean over polarisations. The first transition at that point whose mean Kane energy is 1 eV or more lies 0.71 eV higher.", "Some polarisation reaches 1 per μm at 4.13 eV, and at 4.21 eV all of them do, a spread of 0.08 eV. The first polarisation lies at 8° from c and the last along b, 90° apart.", "Up to 11 eV, the mean ε₂, smoothed by 0.1 eV, has peaks of 7.2 at 6.6 eV and 7.9 at 7.5 eV."]}, "run_times": {"this_property": ["HSE06 single point with band energies (8 atoms, 24 k-points, bands at 11 k-points): 11 s on 16 vCPUs (AMD EPYC).", "r²SCAN+rVV10 single point with independent-particle optics (8 atoms, 80 k-points, 88 bands, k·p interpolation between the k-points): 79 s on 4 vCPUs (Intel Xeon).", "r²SCAN+rVV10 single point with independent-particle optics (8 atoms, 80 k-points, 1 k-point for the optics, 19 empty bands): 73 s on 4 vCPUs (Intel Xeon).", "Together these used 13 vCPU-minutes."]}}